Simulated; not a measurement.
{"formula": "LaPdSn", "space_group": "P-62m", "property": "plasma frequency and Fermi velocity", "method": {"name": "r²SCAN", "program": "The DFT code and BoltzTraP2 26.3.1", "known_error": "In our tests on 28 metals, its plasma frequencies missed the measured ones by 13% in the median and were mostly too high, most of all in the magnets Fe and FeSn, at 1.7 and 2.6 times the measured."}, "notes": ["BoltzTraP2 interpolated the bands from 228 irreducible k-points. The sums over the Fermi surface are at 300 K, without spin–orbit coupling. The plasma frequency is Drude's, unscreened. All electrons are taken to have one mean free path λ, which isn't calculated. Correlations that make electrons heavier are left out."], "values": {"plasma_frequency_eV": 2.11, "rms_fermi_velocity_1e5_m_per_s": 4.11, "resistivity_times_mean_free_path_1e-16_ohm_m2": 46.0, "lowest_plasma_frequency_eV": 1.71, "highest_plasma_frequency_eV": 2.75, "resistivity_times_mean_free_path_along_best_axis_1e-16_ohm_m2": 25.8, "resistivity_times_mean_free_path_along_worst_axis_1e-16_ohm_m2": 75.5}, "structure": {"cell": {"a": 7.7, "c": 4.212}, "sites": [["La", "3f", 0.4152, 0, 0], ["Pd", "1a", 0, 0, 0], ["Pd", "2d", "1/3", "2/3", 0.5], ["Sn", "3g", 0.7536, 0, 0.5]], "relaxed_in": "r²SCAN", "starting_structure": "a calculated one from the Materials Project"}, "ground_state": {"method": "r²SCAN", "program": "dft", "energy_above_hull_meV_per_atom": 0, "magnetic_order": "none"}, "notes_on_the_results": {"notes": ["The plasma frequency is 1.71 eV in the ab plane and 2.75 along c, with a root mean square of 2.11.", "The resistivity times λ is 75.5 × 10⁻¹⁶ Ω m² in the ab plane and 25.8 along c, with a harmonic mean of 46.0."]}, "run_times": {"this_property": ["r²SCAN single point with band energies (9 atoms, 250 k-points, bands at 42 k-points): 69 s on 4 vCPUs (AMD EPYC).", "r²SCAN single point with band energies, 4 runs (9 atoms, 250 k-points): from 10 s (bands at 108 k-points) to 22 s (bands at 320 k-points) on 16 vCPUs (AMD EPYC), summing to 71 s.", "BoltzTraP2, band interpolation and Boltzmann transport, 3 runs (9 atoms, 7 bands): from 3 s (42 irreducible k-points) to 3 s (228 irreducible k-points) on 4 vCPUs (Intel Xeon), summing to 9 s.", "Together these used 24 vCPU-minutes."]}}